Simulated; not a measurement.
{"formula": "ThIrBC", "space_group": "P4/nmm", "property": "plasma frequency and Fermi velocity", "method": {"name": "r²SCAN", "program": "The DFT code and BoltzTraP2 26.3.1", "known_error": "In our tests on 28 metals, its plasma frequencies missed the measured ones by 13% in the median and were mostly too high, most of all in the magnets Fe and FeSn, at 1.7 and 2.6 times the measured."}, "notes": ["BoltzTraP2 interpolated the bands from 2754 irreducible k-points. The sums over the Fermi surface are at 300 K, without spin–orbit coupling. The plasma frequency is Drude's, unscreened. All electrons are taken to have one mean free path λ, which isn't calculated. Correlations that make electrons heavier are left out."], "structure": {"origin_choice": 2, "cell": {"a": 3.869, "c": 7.696}, "sites": [["Th", "2c", 0.25, 0.25, 0.3283], ["Ir", "2a", 0.75, 0.25, 0], ["B", "2c", 0.25, 0.25, 0.8564], ["C", "2c", 0.25, 0.25, 0.65]], "relaxed_in": "r²SCAN", "starting_structure": "a calculated one from the Open Quantum Materials Database"}, "values": {"plasma_frequency_eV": 3.31, "rms_fermi_velocity_1e5_m_per_s": 5.11, "resistivity_times_mean_free_path_1e-16_ohm_m2": 24.2, "lowest_plasma_frequency_eV": 3.26, "highest_plasma_frequency_eV": 3.33, "resistivity_times_mean_free_path_along_best_axis_1e-16_ohm_m2": 23.6, "resistivity_times_mean_free_path_along_worst_axis_1e-16_ohm_m2": 25.4}, "ground_state": {"method": "r²SCAN", "program": "dft", "energy_above_hull_meV_per_atom": 0, "magnetic_order": "none"}, "notes_on_the_results": {"notes": ["The plasma frequency is 3.33 eV in the ab plane and 3.26 along c, with a root mean square of 3.31. On their own k-mesh, these sums have 0.23 states per eV and atom at the Fermi level.", "The resistivity times λ is 23.6 × 10⁻¹⁶ Ω m² in the ab plane and 25.4 along c, with a harmonic mean of 24.2."]}, "run_times": {"this_property": ["r²SCAN single point with band energies, 2 runs (8 atoms, 384 k-points): 13 s (bands at 175 k-points) and 16 s (bands at 72 k-points) on 4 vCPUs (Intel Xeon).", "r²SCAN single point with band energies, 8 runs (8 atoms, 384 k-points): from 8 s (bands at 320 k-points) to 23 s (bands at 1,092 k-points) on 16 vCPUs (Intel Xeon), summing to 1.8 min.", "BoltzTraP2, band interpolation and Boltzmann transport, 5 runs (8 atoms, 7 bands): from 4 s (175 irreducible k-points) to 56 s (2,754 irreducible k-points) on 4 vCPUs (AMD EPYC), summing to 83 s.", "Together these used 37 vCPU-minutes."]}}